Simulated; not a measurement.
{"series": "Zr(CH3)(Cp)* (Cp is cyclopentadienyl, C5H5), on the clean faces of conductors", "what_changes": "the face", "about": "These values are gathered from the members' own records, and the series may have further members that aren't given here. A pair of members is compared in the methods that have both. The methods disagree on it if two put it in opposite orders, each by more than any stated margin, and it's otherwise too close to tell if one is within that margin. Signs are counted likewise. A percentage is null where the mean size is within the margin. Agreement between methods doesn't show that they're right.", "quantities": [{"quantity": "the energy of Zr(solid) + 6 CH4(g) → Zr(CH3)(Cp)* + 8 H2(g), in eV", "methods_and_checks": ["Plane-wave PAW DFT. rev-vdW-DF2 made the structures and vibrations, from starts that learned potentials proposed, and r²SCAN+rVV10, optB88-vdW and RPBE are single points on those structures. optB88-vdW is close kin to rev-vdW-DF2, so their agreement shows little, and RPBE has no dispersion, so it binds large fragments too weakly. A star marks what is adsorbed. Each fragment is alone in its cell on a clean face, where a film that grows is crowded and rough. Energies are electronic, with no zero-point energy unless they say so. Against 9 binding energies of H, O and small molecules on Ru, Rh and Ir, derived from measurements, the mean absolute error was 0.33 eV (29% of the mean size) in rev-vdW-DF2, 0.49 (43%) in r²SCAN+rVV10, 0.33 (29%) in optB88-vdW and 0.29 (25%) in RPBE. In rev-vdW-DF2, all of them were too strong. RPBE's error is mostly that of NH₃ and two alkanes, which it binds too weakly or not at all. In rev-vdW-DF2, 7 differences between them of over 0.2 eV (0.61 on average) were 25% off, and 100% had the right sign. So rev-vdW-DF2 missed our pass mark (0.2 eV and 25%, with differences under 50% off and 85% right in sign). Trends between faces are barely tested. No measured case had a halogen, a precursor or a large ligand, or was on Mo or a compound. In all 26 whole reactions that were checked against tabulated enthalpies (of metal halides, carbonyls and RuO₄), all four methods put the way from the gaseous precursor to the film too far uphill, by a mean 1.6 to 1.9 eV a molecule (47% to 57% of the mean size). Their spread doesn't show this error, and how it's shared among the steps is unknown."], "members": [{"member": "D0₂₃-ZrAl₃(110)", "rev-vdW-DF2": 3.81, "r²SCAN+rVV10": 4.26, "optB88-vdW": 3.77, "RPBE": 5.28}, {"member": "ZrSi₂(021)", "rev-vdW-DF2": 3.5, "r²SCAN+rVV10": 3.98, "optB88-vdW": 3.49, "RPBE": 5.27}], "agreement": {"margin": 0.05, "all methods but RPBE": {"on_each_member's_sign": {"agree": 2, "disagree": 0}, "on_each_pair's_order": {"agree": 1, "disagree": 0}}, "all methods": {"on_each_member's_sign": {"agree": 2, "disagree": 0}, "on_each_pair's_order": {"agree": 0, "disagree": 0, "too_close_to_tell": 1}}, "r²SCAN+rVV10 against rev-vdW-DF2": {"on_each_member's_sign": {"agree": 2, "disagree": 0}, "on_each_pair's_order": {"agree": 1, "disagree": 0}, "mean_difference": 0.465, "mean_absolute_difference_as_percent_of_the_mean_size": 12.7, "mean_absolute_difference_in_changes_between_members_as_percent_of_their_mean_size": 9.7}, "optB88-vdW against rev-vdW-DF2": {"on_each_member's_sign": {"agree": 2, "disagree": 0}, "on_each_pair's_order": {"agree": 1, "disagree": 0}, "mean_difference": -0.025, "mean_absolute_difference_as_percent_of_the_mean_size": 0.7, "mean_absolute_difference_in_changes_between_members_as_percent_of_their_mean_size": 9.7}, "RPBE against rev-vdW-DF2": {"on_each_member's_sign": {"agree": 2, "disagree": 0}, "on_each_pair's_order": {"agree": 0, "disagree": 0, "too_close_to_tell": 1}, "mean_difference": 1.62, "mean_absolute_difference_as_percent_of_the_mean_size": 44.3, "mean_absolute_difference_in_changes_between_members_as_percent_of_their_mean_size": 96.8}}}]}